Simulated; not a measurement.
{"formula": "PrTaO4", "space_group": "P2_1/c", "property": "elastic stiffness", "method": {"name": "r²SCAN, from the stresses under strains of about 1% with the atoms relaxed, at 0 K", "program": "our DFT code", "known_error": "In our tests of r²SCAN on semiconductors and insulators without moments, the bulk modulus was typically 6% from the measured one (167 crystals), and the shear modulus 4%, mostly too high (57)."}, "notes": ["The constants are the independent ones, in Voigt's notation, with x along a and y in the plane of a and b.", "The first three moduli are a polycrystal's, as Hill's means of Reuss's and Voigt's bounds, and they give the sound speeds and the Debye temperature. The hydrostatic bulk modulus is a single crystal's, in the limit of zero pressure. The minimum conductivity is Cahill's estimate of what vibrations alone would carry in the same solid fully disordered, at high temperature, and isn't the crystal's.", "An elastically stable crystal can still have unstable vibrations.", "With 4f held in the core, any softening from those electrons' order or their response to a strain is left out. In our tests on 19 such crystals of trivalent lanthanides, eight of them elements, the bulk modulus was typically 4% from the measured one.", "The values leave out spin–orbit coupling.", "The remaining notes are on the crystal's structure and ground state.", "A real form can lie above another if it is made at high pressure or temperature. DFT can also misrank two forms, as r²SCAN puts rutile above anatase, and hcp Co above bcc.", "Pr is calculated as trivalent, with its 4f electrons held in the core, so their moment and levels are left out. Its PAW file is pslibrary's, regenerated with an added f projector that was set by agreement with VASP.", "Pr's filled 4f level can really lie above the anions' bands, and narrow the gap greatly.", "The gap in r²SCAN is usually too narrow, unless a real 4f level lies inside it.", "The ground state's values with spin–orbit coupling are our DFT code's without it, plus the changes that VASP finds in r²SCAN, since our DFT code can't add it with our PAW files that hold 4f electrons in the core."], "caution": "Some of these results are doubtful; see the notes after them.", "structure": {"cell": {"a": 7.638, "b": 5.536, "c": 7.766, "beta": 100.51}, "sites": [["Pr", "4e", 0.1544, 0.2236, 0.4008], ["Ta", "4e", 0.334, 0.7324, 0.195], ["O", "4e", 0.1176, 0.5161, 0.17], ["O", "4e", 0.1684, 0.5107, 0.6321], ["O", "4e", 0.3336, 0.6562, 0.9457], ["O", "4e", 0.443, 0.0896, 0.7946]], "relaxed_in": "r²SCAN", "starting_structure": "a calculated one from the Materials Project"}, "values": {"bulk_modulus_GPa": 150, "shear_modulus_GPa": 48.0, "young_modulus_GPa": 130, "poisson_ratio": 0.36, "elastically_stable": true, "elastic_constants_GPa": {"C11": 197, "C12": 90.7, "C13": 84.1, "C22": 295, "C23": 133, "C33": 280, "C44": 117, "C55": 55.2, "C66": 8.6, "C15": 3.1, "C25": 13.0, "C35": -16.1, "C46": -4.1}, "density_g_per_cm3": 7.94, "hydrostatic_bulk_modulus_GPa": 145, "bulk_modulus_bounds_GPa": [145, 154], "shear_modulus_bounds_GPa": [28.9, 67.0], "universal_anisotropy_index": 6.7, "bulk_over_shear_modulus": 3.12, "young_moduli_along_x_y_z_GPa": [160, 210, 200], "linear_compressibilities_along_x_y_z_per_TPa": [3.64, 1.47, 1.78], "longitudinal_sound_speed_km_per_s": 5.19, "transverse_sound_speed_km_per_s": 2.46, "mean_sound_speed_km_per_s": 2.77, "debye_temperature_K": 346, "minimum_lattice_thermal_conductivity_W_per_m_K": 0.99}, "ground_state": {"method": "r²SCAN", "program": "our DFT code", "energy_above_hull_meV_per_atom": 14, "magnetic_order_without_4f_moments": "none"}, "notes_on_the_results": {"notes": ["The crystal is so anisotropic that its polycrystal's shear modulus, and what follows from that, is only a rough guide.", "The remaining notes are on the crystal's structure and ground state.", "The crystal lies 14 meV per atom above another structure of this formula, one built by analogy with a form of NdTaO₄, in space group P2/c."]}, "run_times": {"this_property": ["Our DFT code, r²SCAN relaxation in a fixed cell for the elastic constants, 7 runs (24 atoms, 54 k-points): from 27 s (6 steps) to 4.0 min (7 steps) on 4 vCPUs, summing to 15 min.", "Our DFT code, r²SCAN relaxation in a fixed cell for the elastic constants, 2 runs (24 atoms, 54 k-points): 26 s (6 steps) and 33 s (7 steps) on 16 vCPUs.", "Together these used 75 vCPU-minutes."]}}